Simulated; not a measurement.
{"formula": "K3ErSi3O8(OH)2", "space_group": "Pnma", "property": "elastic stiffness", "method": {"name": "r²SCAN, from the stresses under strains of about 1% with the atoms relaxed, at 0 K", "program": "our DFT code", "known_error": "In our tests of r²SCAN on semiconductors and insulators without moments, the bulk modulus was typically 6% from the measured one (167 crystals), and the shear modulus 4%, mostly too high (57)."}, "notes": ["The constants are the independent ones, in Voigt's notation, with x along a and y in the plane of a and b.", "The first three moduli are a polycrystal's, as Hill's means of Reuss's and Voigt's bounds, and they give the sound speeds and the Debye temperature. The hydrostatic bulk modulus is a single crystal's, in the limit of zero pressure. The minimum conductivity is Cahill's estimate of what vibrations alone would carry in the same solid fully disordered, at high temperature, and isn't the crystal's.", "An elastically stable crystal can still have unstable vibrations.", "With 4f held in the core, any softening from those electrons' order or their response to a strain is left out. In our tests on 19 such crystals of trivalent lanthanides, eight of them elements, the bulk modulus was typically 4% from the measured one.", "The remaining notes are on the crystal's structure and ground state.", "Er is calculated as trivalent, with its 4f electrons held in the core, so their moment and levels are left out. Its PAW file is pslibrary's, regenerated with an added f projector that was set by agreement with VASP.", "The gap in r²SCAN is usually too narrow, but the 4f levels that are left out, above all Pr's and Tb's, can really lie inside a wide gap, and make the real one narrower still."], "values": {"bulk_modulus_GPa": 56.3, "shear_modulus_GPa": 31.6, "young_modulus_GPa": 79.9, "poisson_ratio": 0.26, "elastically_stable": true, "elastic_constants_GPa": {"C11": 153, "C12": 34.8, "C13": 33.7, "C22": 69.0, "C23": 25.1, "C33": 130, "C44": 17.1, "C55": 33.9, "C66": 33.4}, "density_g_per_cm3": 3.41, "hydrostatic_bulk_modulus_GPa": 52.7, "bulk_modulus_bounds_GPa": [52.7, 59.9], "shear_modulus_bounds_GPa": [29.1, 34.1], "universal_anisotropy_index": 0.99, "bulk_over_shear_modulus": 1.78, "young_moduli_along_x_y_z_GPa": [132, 58.6, 117], "linear_compressibilities_along_x_y_z_per_TPa": [2.91, 11.3, 4.77], "longitudinal_sound_speed_km_per_s": 5.37, "transverse_sound_speed_km_per_s": 3.05, "mean_sound_speed_km_per_s": 3.39, "debye_temperature_K": 422, "minimum_lattice_thermal_conductivity_W_per_m_K": 1.1}, "structure": {"cell": {"a": 13.141, "b": 13.466, "c": 5.846}, "sites": [["K", "4c", 0.1273, 0.25, 0.0815], ["K", "8d", 0.1379, 0.0151, 0.4135], ["Er", "4c", 0.4596, 0.25, 0.9135], ["H", "8d", 0.0713, 0.0619, 0.8859], ["Si", "4c", 0.2474, 0.25, 0.5853], ["Si", "8d", 0.0986, 0.6035, 0.9126], ["O", "4c", 0.1261, 0.25, 0.5756], ["O", "4c", 0.2962, 0.25, 0.8351], ["O", "8d", 0.0313, 0.6307, 0.1354], ["O", "8d", 0.0429, 0.6305, 0.6765], ["O", "8d", 0.1305, 0.0166, 0.9133], ["O", "8d", 0.2128, 0.6532, 0.9336]], "relaxed_in": "r²SCAN", "starting_structure": "a calculated one from the Materials Project"}, "ground_state": {"method": "r²SCAN", "program": "our DFT code", "energy_above_hull_meV_per_atom": 0, "magnetic_order_without_4f_moments": "none"}, "run_times": {"this_property": ["Our DFT code, r²SCAN relaxation in a fixed cell for the elastic constants, 7 runs (76 atoms, 24 k-points): from 1.7 min (4 steps) to 4.4 min (8 steps) on 16 vCPUs (Intel Xeon), summing to 21 min."]}}